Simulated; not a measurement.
{"formula": "Li2Se", "space_group": "Fm-3m", "property": "relaxed structure and ground state", "method": {"name": "SCAN", "program": "VASP 6.6.1", "in_general": "The crystal is relaxed with density functional theory in VASP, a plane-wave PAW code, using SCAN, a meta-GGA functional, with spin. DFT starts from a learned potential's guess (PET-MAD or PET-OMat) where that lies near the starting structure, and from the starting structure too where the guess goes far. A few collinear magnetic orders are tried wherever a moment survives, and the relaxation keeps the starting symmetry unless such an order lowers it. All this is at 0 K, for perfectly ordered crystals, without zero-point energy, spin–orbit coupling, a Hubbard U or long-range dispersion forces. VASP gives the energies, forces and stresses, and our own optimiser moves the atoms and the cell, with the stress corrected for the finite cutoff."}, "structure": {"cell": {"a": 5.964}, "sites": [["Li", "8c", 0.25, 0.25, 0.25], ["Se", "4a", 0, 0, 0]], "relaxed_in": "SCAN", "starting_structure": "a measured one from the Crystallography Open Database", "before_relaxation": {"space_group": "Fm-3m", "cell": {"a": 6.005}, "sites": [["Li", "8c", 0.25, 0.25, 0.25], ["Se", "4a", 0, 0, 0]]}}, "values": {"volume_Å3_per_atom": 17.68, "density_g_per_cm3": 2.91, "formation_energy_eV_per_atom": -1.422, "band_gap_eV": 3.46, "least_direct_gap_eV": 4.11, "magnetic_order": "none"}, "measured": ["Measured at an unlisted temperature: a = 6.005 Å (Zintl et al., Zeitschrift für Elektrochemie und angewandte physikalische Chemie 40, 588, 1934; COD 1011373). Cells that old were often given in kX units, and so may be 0.2% too short. The relaxed volume is 2.0% smaller."], "notes_on_the_results": {"notes": ["Relaxed Li₂Se: space group Fm-3m, 3 atoms in the primitive cell, 17.68 Å³ per atom, 2.91 g/cm³", "Neighbours: Li has 4 Se at 2.58 Å [LiSe₄ tetrahedron]. Se has 8 Li at 2.58 Å [SeLi₈ cube]. The shortest Li–Li distance is 2.98 Å.", "Formation energy: −1.422 eV per atom, from bcc Li (space group Im-3m) and trigonal Se (space group P3_121).", "Magnetism: no moments survive from a start with parallel spins.", "Band gap (SCAN): 3.46 eV, indirect, from Γ to X. The least direct gap is 4.11 eV, at Γ."]}, "run_times": {"this_calculation": ["VASP, SCAN single point, 2 runs (3 atoms): 19 s (5×5×5 k-mesh, spin-polarised, light settings) and 28 s (7×7×7 k-mesh) on 4 vCPUs (AMD EPYC).", "The learned potential PET-OMat, finite-difference Hessian to precondition DFT's relaxation (3 atoms): 13 s on 4 vCPUs (AMD EPYC).", "VASP, SCAN relaxation (3 atoms, 5×5×5 k-mesh, 3 steps): 51 s on 4 vCPUs (AMD EPYC).", "VASP, SCAN single point with band energies (3 atoms, 6×6×6 k-mesh, bands at 52 k-points): 57 s on 4 vCPUs (AMD EPYC).", "Together these used 11 vCPU-minutes."]}}